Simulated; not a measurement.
{"formula": "Mg6AuZn5", "space_group": "P2/m", "property": "plasma frequency and Fermi velocity", "method": {"name": "r²SCAN", "program": "The DFT code and BoltzTraP2 26.3.1", "known_error": "In our tests on 28 metals, its plasma frequencies missed the measured ones by 13% in the median and were mostly too high, most of all in the magnets Fe and FeSn, at 1.7 and 2.6 times the measured."}, "notes": ["BoltzTraP2 interpolated the bands from 16066 irreducible k-points. The sums over the Fermi surface are at 300 K, without spin–orbit coupling. The plasma frequency is Drude's, unscreened. All electrons are taken to have one mean free path λ, which isn't calculated. Correlations that make electrons heavier are left out."], "structure": {"cell": {"a": 4.606, "b": 6.541, "c": 7.249, "beta": 107.72}, "sites": [["Mg", "2i", 0, 0.2467, 0], ["Mg", "4o", 0.3409, 0.2494, 0.6701], ["Au", "1d", 0.5, 0, 0], ["Zn", "1e", 0.5, 0.5, 0], ["Zn", "2m", 0.1631, 0, 0.3415], ["Zn", "2n", 0.1599, 0.5, 0.3351]], "relaxed_in": "r²SCAN", "starting_structure": "a calculated one from the Alexandria database"}, "values": {"plasma_frequency_eV": 7.53, "rms_fermi_velocity_1e5_m_per_s": 11.4, "resistivity_times_mean_free_path_1e-16_ohm_m2": 10.4, "lowest_plasma_frequency_eV": 7.23, "highest_plasma_frequency_eV": 7.81, "resistivity_times_mean_free_path_along_best_axis_1e-16_ohm_m2": 9.75, "resistivity_times_mean_free_path_along_worst_axis_1e-16_ohm_m2": 11.3}, "ground_state": {"method": "r²SCAN", "program": "dft", "energy_above_hull_meV_per_atom": 79, "magnetic_order": "none"}, "notes_on_the_results": {"notes": ["The plasma frequency is 7.81 eV normal to the bc plane, 7.53 along b and 7.23 along c, with a root mean square of 7.53. On their own k-mesh, these sums have 0.29 states per eV and atom at the Fermi level.", "The resistivity times λ is 9.75 × 10⁻¹⁶ Ω m² at 7° from the normal to the bc plane, 10.3 along b and 11.3 at 7° from c, with a harmonic mean of 10.4."]}, "run_times": {"this_property": ["r²SCAN single point with band energies, 23 runs (12 atoms, 192 k-points): from 11 s (bands at 108 k-points) to 51 s (bands at 1,785 k-points) on 16 vCPUs, summing to 12 min.", "BoltzTraP2, band interpolation and Boltzmann transport, 4 runs (12 atoms): from 16 s (7 bands, 108 irreducible k-points) to 36 s (8 bands, 2,072 irreducible k-points) on 4 vCPUs (AMD EPYC), summing to 89 s.", "BoltzTraP2, band interpolation and Boltzmann transport, 2 runs (12 atoms, 8 bands): 84 s (5,597 irreducible k-points) and 16 min (16,066 irreducible k-points) on 32 vCPUs.", "Together these used 13 vCPU-hours."]}}